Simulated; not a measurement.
{"formula": "BiCmCl6", "space_group": "C2", "property": "Bader charges", "method": {"name": "r²SCAN+rVV10, with Bader's analysis of the density", "program": "our DFT code", "known_error": "In our tests on over 100 crystals, our DFT code's and VASP's mean charges of an element differed by 0.01 e in the median, and by about 0.3 e at most, in perchlorates, where our DFT code's match a calculation with all the electrons."}, "notes": ["A Bader charge is not an oxidation state: in a salt it's usually smaller, and in an alloy it also counts how the atoms share the space.", "Our own script averages the atoms' charges, and gives any maximum of the density on a bond between two like atoms of a non-metal or metalloid to those atoms.", "The values leave out spin–orbit coupling.", "The remaining notes are on the crystal's structure and ground state.", "Nearly all the compounds of Cm from which the hull is built are copies of like elements' compounds, so a missing competing phase is likelier than usual.", "Without spin–orbit coupling, the gap in r²SCAN+rVV10 of a compound of Pb, Bi or Po can be far wider than the real one, as it is in PbTe and Bi₂Te₃.", "With spin–orbit coupling a gap in r²SCAN+rVV10 is usually too narrow, so it needn't be nearer the real one than the gap without.", "r²SCAN+rVV10 can choose the wrong magnetic order, or give one to a crystal that really has none."], "caution": "The crystal's structure or ground state is in some doubt; see the notes after the results.", "structure": {"cell": {"a": 7.04, "b": 12.124, "c": 6.307, "beta": 111.66}, "sites": [["Bi", "2a", 0, 0, 0], ["Cm", "2a", 0, 0.3326, 0], ["Cl", "4c", 0.2276, 0.1663, 0.2598], ["Cl", "4c", 0.2409, 0.3409, 0.7485], ["Cl", "4c", 0.2417, 0.9911, 0.749]], "relaxed_in": "r²SCAN+rVV10", "starting_structure": "a guess, made by putting other elements into another crystal's structure, with its cell estimated from like compounds, by learned potentials and a fit to DFT's volumes"}, "values": {"mean_charges_e": {"Bi": 1.76, "Cm": 2.05, "Cl": -0.64}, "mean_basin_volumes_Å3": {"Bi": 20.2, "Cm": 19.3, "Cl": 33.9}}, "ground_state": {"method": "r²SCAN+rVV10", "program": "our DFT code", "energy_above_hull_meV_per_atom": 65, "magnetic_order": "ferromagnetic", "kind_of_order_is_decided_in_this_method": false}, "notes_on_the_results": {"notes": ["The basins leave out 3% of the cell, where the density is under 0.001 electrons per bohr³.", "The remaining notes are on the crystal's structure and ground state.", "The magnetic order is undecided, since the lowest states are too close to rank with confidence.", "The gap depends on the order: in r²SCAN+rVV10 and on the same k-points, another state, with opposed spins and no net moment, has a gap that is 0.07 eV wider."]}, "run_times": {"this_property": ["Our DFT code, r²SCAN+rVV10 single point with Bader charges (8 atoms, 192 k-points, spin-polarised): 86 s on 16 vCPUs (Intel Xeon)."]}}